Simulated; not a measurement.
{"formula": "C9H7FeO4", "space_group": "P-1", "property": "spin–orbit splittings at the band edges", "method": {"name": "r²SCAN with spin–orbit coupling", "program": "dft", "known_error": "In our tests on 11 semiconductors with no atom heavier than tellurium, r²SCAN's split-off energies were typically 5% under the measured ones (in Carrier and Wei, arXiv:cond-mat/0403409), while its gaps are usually too narrow, and its spin splittings have had only one test against measurement (Sakano et al., arXiv:1205.3005)."}, "notes": ["The bands, and so the gap, were made self-consistent with spin–orbit coupling, with no atom moved.", "The crystal has an inversion, which with time reversal keeps every level twofold, so no band's spins are split.", "Coordinates of k are in the reciprocal axes of the conventional cell.", "The remaining notes are on the crystal's structure and ground state.", "In a crystal of molecules, the gap in r²SCAN+rVV10 was typically 35 to 45% narrower than by G₀W₀ in our tests."], "values": {"r²SCAN_gap_without_the_coupling_eV": 2.14, "r²SCAN_gap_with_the_coupling_eV": 2.14, "valence_top_at": "zone-boundary point k = (0, 0, 0.5)", "conduction_bottom_at": "near k = (0.29, −0.12, 0.21)", "valence_spin_splitting_meV": 0, "valence_spin_splitting_coefficient_α_eV_Å": 0, "conduction_spin_splitting_meV": 0, "conduction_spin_splitting_coefficient_α_eV_Å": 0}, "structure": {"cell": {"a": 6.449, "b": 6.648, "c": 9.909, "alpha": 88.9, "beta": 87.16, "gamma": 74.06}, "sites": [["Fe", "2i", 0.0013, 0.4863, 0.3743], ["H", "2i", 0.1071, 0.4787, 0.8954], ["H", "2i", 0.178, 0.8014, 0.7539], ["H", "2i", 0.1693, 0.0342, 0.3948], ["H", "2i", 0.1719, 0.0232, 0.9816], ["H", "2i", 0.3845, 0.9538, 0.0977], ["H", "2i", 0.411, 0.8169, 0.942], ["H", "2i", 0.4512, 0.2607, 0.3473], ["C", "2i", 0.0038, 0.4215, 0.1715], ["C", "2i", 0.033, 0.7506, 0.7545], ["C", "2i", 0.1489, 0.1644, 0.3251], ["C", "2i", 0.1669, 0.6027, 0.4873], ["C", "2i", 0.1893, 0.2756, 0.6485], ["C", "2i", 0.2129, 0.4402, 0.2028], ["C", "2i", 0.2983, 0.8962, 0.0223], ["C", "2i", 0.3, 0.2815, 0.2992], ["C", "2i", 0.3247, 0.5899, 0.1476], ["O", "2i", 0.1918, 0.752, 0.0847], ["O", "2i", 0.3013, 0.6926, 0.4759], ["O", "2i", 0.3112, 0.1162, 0.6679], ["O", "2i", 0.4831, 0.4321, 0.8446]], "relaxed_in": "r²SCAN+rVV10", "starting_structure": "a measured one from the Crystallography Open Database"}, "ground_state": {"method": "r²SCAN+rVV10", "program": "dft", "energy_above_hull_meV_per_atom": 270, "magnetic_order": "none"}, "notes_on_the_results": {"notes": ["Without the coupling, neither edge is a threefold level that lies clear of the other bands, so no split-off energy is given."]}, "run_times": {"this_property": ["r²SCAN single point, 2 runs (42 atoms): 6 s (24 k-points) and 12 s (100 k-points) on 16 vCPUs (AMD EPYC).", "r²SCAN single point with band energies, 3 runs (42 atoms, 24 k-points): from 11 s (bands at 30 k-points) to 21 s (bands at 134 k-points) on 16 vCPUs, summing to 46 s.", "r²SCAN+SOC single point with band energies (42 atoms, 24 k-points, with a search for the band edges over many further k-points): 17 s on 16 vCPUs (AMD EPYC).", "Together these used 22 vCPU-minutes."]}}